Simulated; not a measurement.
{"material": "amorphous SiO₂/largely crystalline HfO₂ with an oxide layer of 50% Lu and 50% Nb", "family": "dipole layers between amorphous silica and largely crystalline hafnia", "design": {"dopant": "Nb", "codopant": "Lu", "share": 50}, "added_cations_1e14_per_cm2": {"Lu": 3.63, "Nb": 3.63}, "method": "Learned potentials made this structure. NEP89 quenched the two films, and PET-MAD relaxed them, and then, with every mass set to 25 u, melted the middle of the stack at 5000 K, held it at 3200 K for 4.5 ps, cooled it to 1400 K in 9 ps and then to 100 K, and relaxed it. r²SCAN at 500 eV (PAW, Γ point, dipole correction) then relaxed it for up to 12 steps, towards 0.12 eV/Å. Atoms tagged 0 stayed where the potentials put them, and those tagged 2 moved as one body. The undoped stacks' and crystalline oxides' values were calculated beforehand in the DFT code, with the same PAW files. A threshold shift is the vacuum step of a blank, which is the same stack with a layer of HfO₂, less this stack's.", "check_against_measurements": "This method missed its check: for six elements, differences between mean shifts were 0.32 V off, where 0.25 was allowed and predicting no change gives 0.44. That supports a large change's direction, and not its size. The other quantities are unchecked. No measured shift was compared for Lu. No measured shift was compared for Nb.", "limits": "There is no silicon channel, gate metal or fixed charge, and the layer was put at the interface by hand. The potentials have no explicit long-range electrostatics. PET-MAD's energies favour large dipoles more than r²SCAN's do, so it probably exaggerates differences between layers. The slab's free faces can set its gap. The melt's height is fixed by an assumed volume for each oxide, which the added thickness mostly repeats.", "note": "This is one small glass. Its step scatters from glass to glass by 0.6 to 1.2 V, depending on the layer, so only the mean of many is a prediction. A state's shares are as the DFT code divides it among the atoms, and another division would give other shares.", "zero_of_the_shifts": "The blank only adds HfO₂ to HfO₂, which should shift nothing, yet its vacuum step lies 0.26 ± 0.05 V from that of the stack with no layer, for an unknown cause. So the zero of these shifts is unsure by about that much, and those from the blank were mostly more negative than the measured ones.", "threshold_shift_of_all_cells_V": {"mean": 0.104, "standard_error": 0.074, "cells": 128, "mean_from_the_stack_with_no_layer": 0.369}, "r2SCAN": {"vacuum_step_hafnia_less_silica_eV": -2.3, "slab_gap_eV": 3.529, "highest_filled_state_shares": {"O": 0.89, "Si": 0.03, "Hf": 0.0, "Lu": 0.07, "Nb": 0.0}, "lowest_empty_state_shares": {"O": 0.32, "Si": 0.01, "Hf": 0.02, "Lu": 0.01, "Nb": 0.63}, "threshold_shift_V": 1.198, "largest_force_left_eV_per_angstrom": 0.062, "dopants": {"Lu": {"effective_coordination_number": 4.68, "oxygen_bond_angstrom": 2.149, "share_of_its_oxygens_on_Si": 0.5, "share_of_its_oxygens_on_Hf": 0.45}, "Nb": {"effective_coordination_number": 4.7, "oxygen_bond_angstrom": 1.92, "share_of_its_oxygens_on_Si": 0.4, "share_of_its_oxygens_on_Hf": 0.2}}, "Si_O_Si_bridges": 40, "oxygens_on_one_Si": 16, "O_O_bonds": 0}, "structure_from_the_learned_potentials": {"cell_angstrom": [10.5, 10.5, 29.0], "elements": "O Si O Si O O Si Si O Si O Si O O O O Si O O O O Si Si O O O Si O O O O O Si O O O O Si O O O O Si O O Si Si Si O O O Si O O Si O O O O O O Si Si O O O O O Si Si Si Si O O O O O Hf O Hf O Hf O O O O Hf O O O Hf O O O Hf Hf O O O O O Hf O O O Hf O O O O O Hf Hf Hf Hf Hf Hf O O Hf O O O O Hf Hf O Hf O O Hf O Hf O O O O Hf Hf Hf O O O O Lu Nb Lu O O O O O Nb Nb Nb O O Lu O Lu O O O O O O O O", "tags": "110001111000001110101000011001101010100010010100000011001001111111111100121211121111221212211211111221221222122112122122212212122222111122121211111111111111111111111111", "positions_angstrom": [[1.289, 8.938, 16.175], [7.114, 3.585, 10.741], [5.775, 4.204, 5.366], [0.482, 7.724, 6.009], [7.397, 4.171, 7.376], [3.043, 3.723, 9.756], [5.581, 9.047, 10.892], [10.296, 8.762, 15.389], [5.017, 5.163, 13.831], [7.151, 4.893, 5.929], [1.87, 5.605, 8.244], [2.647, 4.184, 8.255], [4.549, 8.046, 6.267], [10.038, 4.964, 7.24], [6.818, 2.621, 9.46], [6.815, 5.102, 10.233], [6.461, 6.552, 9.594], [0.224, 9.252, 5.464], [7.762, 7.451, 9.194], [6.677, 8.81, 7.38], [4.218, 9.578, 10.235], [1.114, 0.074, 5.917], [10.056, 5.0, 5.609], [2.691, 8.866, 8.17], [0.391, 0.531, 7.285], [0.613, 3.483, 10.413], [2.082, 3.856, 11.035], [0.072, 7.45, 7.584], [1.223, 1.496, 5.136], [10.142, 6.126, 9.747], [6.34, 3.264, 12.166], [8.544, 4.627, 5.105], [2.783, 8.954, 9.788], [0.797, 4.043, 5.129], [2.368, 2.76, 12.193], [3.434, 2.932, 5.42], [6.745, 9.773, 9.951], [5.918, 7.465, 6.898], [4.088, 4.281, 7.519], [10.306, 6.548, 5.127], [7.224, 7.68, 14.132], [8.363, 1.619, 7.47], [0.286, 5.98, 8.265], [8.826, 6.293, 12.091], [2.669, 10.062, 5.97], [4.539, 5.868, 15.248], [9.507, 0.617, 8.093], [7.537, 9.067, 8.725], [5.611, 6.534, 8.19], [2.092, 7.518, 5.957], [8.942, 9.605, 8.197], [4.738, 3.371, 6.323], [1.614, 1.488, 14.426], [9.786, 1.233, 9.612], [7.131, 2.637, 7.86], [1.788, 3.089, 7.382], [9.223, 8.64, 10.88], [5.706, 2.26, 7.093], [6.842, 6.506, 5.961], [2.97, 5.993, 15.479], [5.692, 7.422, 10.726], [9.982, 2.386, 10.733], [2.182, 6.909, 11.709], [2.166, 5.293, 11.714], [0.614, 7.395, 11.822], [2.741, 7.392, 10.277], [3.985, 9.915, 14.684], [1.638, 9.804, 10.485], [1.127, 2.33, 13.143], [9.715, 7.122, 10.975], [1.808, 2.898, 5.745], [3.081, 8.616, 6.605], [5.39, 4.899, 16.255], [2.002, 9.013, 23.891], [3.701, 8.386, 18.036], [5.502, 9.011, 23.887], [4.945, 7.5, 15.188], [0.225, 6.741, 19.776], [0.149, 8.085, 18.22], [3.753, 2.614, 23.453], [1.839, 2.69, 19.678], [3.572, 1.475, 19.614], [9.556, 1.346, 15.648], [9.342, 4.053, 16.567], [3.755, 4.083, 22.062], [7.254, 4.082, 22.072], [5.531, 4.649, 18.254], [2.011, 6.57, 23.836], [0.292, 0.206, 18.211], [0.252, 4.086, 22.075], [7.252, 2.609, 23.458], [7.291, 10.363, 14.275], [5.428, 0.474, 19.796], [9.002, 6.569, 23.843], [3.706, 6.96, 19.778], [0.261, 1.405, 19.796], [9.078, 9.349, 16.307], [5.499, 5.538, 20.166], [7.812, 0.614, 17.845], [2.006, 3.762, 23.883], [7.256, 1.357, 21.872], [5.371, 9.506, 18.254], [3.76, 6.612, 21.877], [0.244, 1.36, 21.877], [7.292, 5.86, 18.201], [5.505, 5.201, 22.36], [0.25, 9.332, 22.078], [7.255, 6.61, 21.881], [8.978, 5.476, 20.235], [3.751, 9.331, 22.071], [9.0, 3.761, 23.891], [0.164, 2.965, 15.697], [2.178, 4.279, 18.445], [3.754, 7.863, 23.464], [1.824, 9.287, 18.287], [0.252, 7.865, 23.471], [9.002, 5.202, 22.367], [2.043, 0.13, 20.162], [5.503, 1.318, 23.823], [7.252, 7.862, 23.467], [3.751, 1.357, 21.872], [4.162, 3.152, 18.696], [7.254, 9.329, 22.073], [5.504, 6.567, 23.837], [9.058, 9.393, 18.438], [0.251, 2.614, 23.461], [3.412, 0.461, 17.83], [5.503, 10.445, 22.354], [0.254, 6.612, 21.886], [9.0, 9.013, 23.895], [2.001, 10.449, 22.36], [5.5, 3.76, 23.884], [7.194, 7.072, 19.814], [1.955, 7.986, 19.894], [3.654, 5.664, 18.234], [9.0, 7.989, 20.014], [2.0, 1.322, 23.828], [9.0, 10.449, 22.361], [8.803, 4.429, 18.409], [2.005, 5.202, 22.361], [1.85, 3.046, 16.802], [8.998, 1.319, 23.834], [9.044, 0.176, 20.207], [2.064, 5.457, 20.266], [7.436, 1.625, 19.672], [7.803, 0.761, 15.883], [0.145, 9.735, 11.884], [9.896, 7.141, 15.068], [9.368, 2.749, 19.42], [8.665, 3.23, 11.092], [7.031, 2.372, 15.375], [7.175, 8.601, 18.362], [5.773, 9.2, 14.41], [8.482, 6.427, 13.955], [6.021, 3.574, 14.046], [0.302, 3.56, 13.801], [0.046, 1.545, 12.085], [3.319, 1.28, 15.659], [2.884, 7.624, 12.923], [2.784, 8.031, 14.904], [7.693, 4.812, 14.31], [0.345, 5.214, 18.396], [4.612, 2.512, 14.554], [0.066, 9.376, 13.94], [5.381, 8.131, 19.954], [5.639, 9.332, 12.493], [5.957, 10.004, 16.343], [6.995, 3.339, 18.577]]}, "structure_after_r2SCAN": {"cell_angstrom": [10.5, 10.5, 29.0], "elements": "O Si O Si O O Si Si O Si O Si O O O O Si O O O O Si Si O O O Si O O O O O Si O O O O Si O O O O Si O O Si Si Si O O O Si O O Si O O O O O O Si Si O O O O O Si Si Si Si O O O O O Hf O Hf O Hf O O O O Hf O O O Hf O O O Hf Hf O O O O O Hf O O O Hf O O O O O Hf Hf Hf Hf Hf Hf O O Hf O O O O Hf Hf O Hf O O Hf O Hf O O O O Hf Hf Hf O O O O Lu Nb Lu O O O O O Nb Nb Nb O O Lu O Lu O O O O O O O O", "tags": "110001111000001110101000011001101010100010010100000011001001111111111100121211121111221212211211111221221222122112122122212212122222111122121211111111111111111111111111", "positions_angstrom": [[1.366, 9.002, 16.065], [7.157, 3.598, 10.709], [5.775, 4.204, 5.366], [0.482, 7.724, 6.009], [7.397, 4.171, 7.376], [3.099, 3.711, 9.728], [5.602, 9.052, 10.847], [10.375, 8.778, 15.293], [5.027, 5.198, 13.623], [7.151, 4.893, 5.929], [1.87, 5.605, 8.244], [2.647, 4.184, 8.255], [4.549, 8.046, 6.267], [10.038, 4.964, 7.24], [6.832, 2.618, 9.456], [6.853, 5.114, 10.221], [6.479, 6.554, 9.577], [0.224, 9.252, 5.464], [7.77, 7.455, 9.17], [6.677, 8.81, 7.38], [4.249, 9.585, 10.188], [1.114, 0.074, 5.917], [10.056, 5.0, 5.609], [2.691, 8.866, 8.17], [0.391, 0.531, 7.285], [0.668, 3.482, 10.372], [2.141, 3.842, 10.996], [0.072, 7.45, 7.584], [1.223, 1.496, 5.136], [10.149, 6.088, 9.747], [6.405, 3.259, 12.128], [8.544, 4.627, 5.105], [2.818, 8.951, 9.765], [0.797, 4.043, 5.129], [2.445, 2.709, 12.109], [3.434, 2.932, 5.42], [6.778, 9.792, 9.952], [5.918, 7.465, 6.898], [4.088, 4.281, 7.519], [10.306, 6.548, 5.127], [7.322, 7.735, 14.064], [8.363, 1.619, 7.47], [0.286, 5.98, 8.265], [8.914, 6.234, 12.105], [2.669, 10.062, 5.97], [4.567, 5.888, 15.042], [9.507, 0.617, 8.093], [7.537, 9.067, 8.725], [5.611, 6.534, 8.19], [2.092, 7.518, 5.957], [8.942, 9.605, 8.197], [4.738, 3.371, 6.323], [1.645, 1.469, 14.324], [9.803, 1.224, 9.608], [7.131, 2.637, 7.86], [1.788, 3.089, 7.382], [9.236, 8.573, 10.888], [5.706, 2.26, 7.093], [6.842, 6.506, 5.961], [3.004, 6.009, 15.311], [5.72, 7.432, 10.714], [10.017, 2.406, 10.69], [2.255, 6.887, 11.65], [2.232, 5.272, 11.684], [0.693, 7.376, 11.789], [2.782, 7.382, 10.217], [4.038, 9.927, 14.587], [1.68, 9.815, 10.457], [1.192, 2.317, 13.043], [9.779, 7.074, 10.989], [1.808, 2.898, 5.745], [3.081, 8.616, 6.605], [5.426, 4.877, 16.017], [2.076, 9.071, 23.677], [3.782, 8.432, 17.856], [5.577, 9.068, 23.673], [5.01, 7.502, 15.063], [0.3, 6.793, 19.57], [0.22, 8.147, 18.057], [3.828, 2.671, 23.239], [1.927, 2.745, 19.494], [3.655, 1.539, 19.434], [9.594, 1.422, 15.498], [9.445, 4.158, 16.351], [3.83, 4.141, 21.848], [7.329, 4.139, 21.857], [5.612, 4.685, 18.028], [2.086, 6.628, 23.621], [0.37, 0.266, 18.02], [0.326, 4.144, 21.86], [7.326, 2.666, 23.244], [7.371, 10.386, 14.13], [5.51, 0.52, 19.64], [9.076, 6.627, 23.628], [3.783, 7.004, 19.564], [0.343, 1.469, 19.586], [9.151, 9.407, 16.163], [5.581, 5.577, 19.949], [7.847, 0.627, 17.691], [2.08, 3.819, 23.669], [7.331, 1.414, 21.657], [5.454, 9.548, 18.105], [3.835, 6.669, 21.663], [0.319, 1.418, 21.662], [7.355, 5.903, 17.964], [5.58, 5.258, 22.145], [0.324, 9.389, 21.863], [7.33, 6.667, 21.666], [9.038, 5.526, 20.015], [3.825, 9.389, 21.856], [9.075, 3.818, 23.677], [0.244, 3.003, 15.546], [2.26, 4.33, 18.251], [3.828, 7.92, 23.25], [1.907, 9.347, 18.128], [0.326, 7.922, 23.256], [9.077, 5.259, 22.153], [2.115, 0.188, 19.966], [5.578, 1.375, 23.609], [7.327, 7.919, 23.253], [3.826, 1.414, 21.657], [4.258, 3.196, 18.513], [7.329, 9.386, 21.859], [5.578, 6.625, 23.622], [9.12, 9.443, 18.273], [0.325, 2.671, 23.247], [3.513, 0.496, 17.684], [5.578, 10.503, 22.14], [0.329, 6.67, 21.671], [9.075, 9.07, 23.681], [2.075, 10.506, 22.146], [5.574, 3.817, 23.67], [7.271, 7.099, 19.597], [2.034, 8.034, 19.715], [3.743, 5.709, 18.019], [9.064, 8.035, 19.835], [2.075, 1.379, 23.614], [9.075, 10.506, 22.147], [8.879, 4.483, 18.184], [2.08, 5.26, 22.147], [1.915, 3.058, 16.669], [9.073, 1.376, 23.62], [9.131, 0.238, 20.013], [2.154, 5.51, 20.057], [7.517, 1.69, 19.47], [7.856, 0.8, 15.722], [0.151, 9.754, 11.796], [9.974, 7.16, 15.043], [9.457, 2.799, 19.169], [8.718, 3.271, 11.031], [7.03, 2.392, 15.298], [7.248, 8.616, 18.164], [5.849, 9.208, 14.314], [8.547, 6.433, 13.942], [6.038, 3.626, 13.976], [0.409, 3.593, 13.663], [0.071, 1.558, 12.033], [3.375, 1.276, 15.521], [3.019, 7.616, 12.817], [2.835, 8.076, 14.775], [7.688, 4.857, 14.291], [0.432, 5.271, 18.204], [4.614, 2.562, 14.449], [0.185, 9.358, 13.843], [5.459, 8.172, 19.769], [5.668, 9.368, 12.435], [6.033, 10.038, 16.192], [7.078, 3.383, 18.349]]}, "run_times": ["melt and quench of 2 cells with the learned potential PET-MAD, 64 runs (168 atoms): 2,389 to 7,216 s each on 4 vCPUs (AMD EPYC, Intel Xeon).", "r²SCAN relaxation, 128 runs (168 atoms): 129 to 948 s each on 16 vCPUs (AMD EPYC, Intel Xeon).", "HSE06 single point, 4 runs (168 atoms): 418 to 875 s each on 16 vCPUs (AMD EPYC, Intel Xeon)."]}